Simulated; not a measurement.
{"formula": "K3SmAs2S8", "space_group": "C2/c", "property": "the band gap in LAK, TASK, mTASK or HLE17, semilocal stand-ins for a hybrid", "method": {"name": "a meta-GGA made for gaps, starting from the crystal as relaxed in r²SCAN+rVV10", "program": "VASP 6.6.1", "settings": {"functional": "mTASK"}, "run_in": "mTASK", "in_general": "Each meta-GGA is self-consistent on the ground state's structure and magnetic order, without spin–orbit coupling. Against measured gaps, our mean signed errors for s–p semiconductors and for insulators over 4.5 eV were: TASK +0.1 and −0.5 eV, mTASK +0.4 and +0.5, LAK −0.2 and −2.4, HLE17 −0.3 and −1.7, and r²SCAN −0.6 and −2.5. All were low for oxides with empty d shells, and TASK averaged −0.7 in oxides and fluorides. VASP gives the levels, and our own scripts find the band edges. Any check in GPAW calls Libxc through a wrapper of our own for LAK and HLE17, and makes some of its PAW files afresh.", "caveats": ["Our PAW files hold the 4f electrons of Sm in the core, as those of a trivalent ion, so its 4f moments and levels are left out unless a method treats that shell by name."]}, "values": {"band_gap_in_mTASK_in_eV": 3.06, "excess_of_the_least_direct_gap_over_the_band_gap_in_mTASK_in_eV": 0.11}, "structure": {"cell": {"a": 10.365, "b": 18.595, "c": 8.753, "beta": 116.46}, "sites": [["K", "4a", 0, 0, 0], ["K", "4e", 0, 0.2362, 0.25], ["K", "4e", 0, 0.4957, 0.25], ["Sm", "4e", 0, 0.7435, 0.25], ["As", "8f", 0.219, 0.3785, 0.1047], ["S", "8f", 0.0118, 0.3576, 0.5161], ["S", "8f", 0.1833, 0.1755, 0.6488], ["S", "8f", 0.2005, 0.1714, 0.0618], ["S", "8f", 0.2456, 0.0085, 0.872]], "relaxed_in": "r²SCAN+rVV10", "starting_structure": "a measured one from the Crystallography Open Database"}, "notes_on_the_results": {"notes": ["Band gap in mTASK, by VASP, on the structure that r²SCAN+rVV10 gave: 3.06 eV, indirect, from the zone-boundary point k = (0, 1, 0) to Γ. The least direct gap is 3.18 eV, at the zone-boundary point k = (0, 1, 0). Here k is in the reciprocal axes of the conventional cell.", "Band gap in r²SCAN+rVV10 itself, by our DFT code in the ground state: 2.00 eV, indirect, from the zone-boundary point k = (0, 1, 0) to Γ."]}, "run_times": {"this_calculation": ["VASP, mTASK ground state and band-edge search (28 atoms, 16 k-points): 20 min on 16 vCPUs (AMD EPYC)."]}}